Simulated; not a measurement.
{"formula": "NdPt2", "space_group": "Fd-3m", "property": "surface energy and work function", "of": {"face": "(1 0 0)", "termination": "half a plane of Nd, with 2 Pt at 0.97 Å beneath it as cut"}, "method": {"name": "r²SCAN on a slab", "program": "our DFT code", "known_error": "In our r²SCAN tests, work functions were 0.2 eV too low on average and up to 0.7 (37 faces of 16 crystals), and five elements' mean surface energies within 21% of measurement; compounds' are untested."}, "notes": ["The surface stress is rough: in our test on one face of a metal, it went from 0.8 to 1.9 N/m with the mesh and the thickness.", "The cut leaves half of one plane on each side, and a face that ends in a whole plane can have very different values.", "The cut breaks 33.2 Nd–Pt (3.22 Å), 13.3 Pt–Pt (2.74 Å) and 6.6 Nd–Nd (3.36 Å) bonds per nm², for the two new faces together.", "The slab is bare and stoichiometric. A learned potential (PET-OMat) chose its cut and starting positions, from which r²SCAN relaxed it. A reconstruction may have been missed, and no other thickness was tried.", "The values leave out spin–orbit coupling.", "The remaining notes are on the crystal's structure and ground state.", "Nd is calculated as trivalent, with its 4f electrons held in the core, so their moment and levels are left out. Its PAW file is pslibrary's, regenerated with an added f projector that was set by agreement with VASP.", "The ground state's values with spin–orbit coupling are our DFT code's without it, plus the changes that VASP finds in r²SCAN, since our DFT code can't add it with our PAW files that hold 4f electrons in the core."], "structure": {"origin_choice": 2, "cell": {"a": 7.757}, "sites": [["Nd", "8a", 0.125, 0.125, 0.125], ["Pt", "16d", 0.5, 0.5, 0.5]], "relaxed_in": "r²SCAN", "starting_structure": "a measured one from the Crystallography Open Database", "slab": {"atoms": 48, "thickness_A": 15.5, "surface_cell": {"a": 7.76, "b": 7.76, "gamma": 90.0}}}, "values": {"surface_energy_J_per_m2": 1.45, "work_function_eV": 3.21, "tensile_surface_stress_averaged_over_directions_N_per_m": 1.3, "outer_atoms_move_out_from_slab_middle_A": {"Nd": -0.22}}, "ground_state": {"method": "r²SCAN", "program": "our DFT code", "energy_above_hull_meV_per_atom": 0, "magnetic_order_without_4f_moments": "none"}, "run_times": {"this_property": ["The learned potential PET-OMat, first guess at the structure, which DFT may not use (6 atoms): 9 s on 4 vCPUs (AMD EPYC).", "The learned potential PET-OMat, screening and relaxations of candidate slabs, 3 runs (at most 112 atoms): from 60 s (1 face) to 3.5 min (7 faces) on 16 vCPUs (AMD EPYC), summing to 6.3 min.", "Our DFT code, r²SCAN relaxation in a fixed cell, 6 runs (cell with vacuum): from 20 s (18 atoms, 49 k-points, 4 steps) to 3.3 min (72 atoms, 14 k-points, 6 steps) on 16 vCPUs (AMD EPYC), summing to 8.8 min.", "Our DFT code, r²SCAN single point, 10 runs: from 19 s (18 atoms, 100 k-points, cell with vacuum) to 2.6 min (72 atoms, 30 k-points, cell with vacuum) on 16 vCPUs (AMD EPYC), summing to 11 min.", "Our DFT code, r²SCAN single point (6 atoms, 1,500 k-points): 45 s on 4 vCPUs (AMD EPYC).", "Together these used 7.1 vCPU-hours.", "These runs were for 6 cuts of its faces together."]}}